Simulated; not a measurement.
{"formula": "Hf3Ni5", "space_group": "Cmcm", "property": "orbital make-up of the electronic states", "method": {"name": "r²SCAN, with Löwdin's projections of the states", "program": "our DFT code", "known_error": "In our tests on 61 crystals, our DFT code and VASP agreed within 0.05 eV on a centre and 1 point on a share nine times in ten, but another choice of orbitals often changes a share by 10 to 60% of itself, and typically moves a centre by 0.1 eV, or by 0.3 for an early metal's d and 0.7 for a metal's p."}, "notes": ["Our DFT code projects the states on free atoms' orbitals, made orthogonal by Löwdin's method, and our own script averages over energy, so counts and shares are approximate.", "A shell's centre is the mean energy of the middle 80% of its filled states, over all its element's atoms, and its marks are the means around their 10% and 90% points. Its count includes its share of the bonds, so a formally empty shell has one too.", "Energies are from the Fermi level, and states are counted down to −12 eV, or −17 for Hf 5d. A shell may have gaps between its marks, so its centre is a mean and needn't be a level. Weight in a distant band can pull a mark far out, and the centre too.", "Densities of states are of both spins, and are converged to about 5%, except beside narrow peaks and in dips. Those at the Fermi level are averaged over about 0.1 eV, so beside a steep edge they take in its tail.", "The rest of the states lies in shells that aren't named, such as most elements' outer s, or in no orbital, as between the atoms. Most metals' empty p shells aren't projected on, so their neighbours' counts and shares take in part of that weight.", "These states are calculated without spin–orbit coupling, which would split Hf 5d."], "values": {"filled_shells": {"Hf 5d": {"electrons_per_atom": 3.1, "centre_eV": -2.75, "lower_mark_eV": -4.8, "upper_mark_eV": -0.4}, "Ni 3d": {"electrons_per_atom": 8.8, "centre_eV": -2.36, "lower_mark_eV": -3.8, "upper_mark_eV": -1.2}}, "states_at_the_fermi_level_per_eV_per_atom": 0.63, "mean_states_per_eV_per_atom_in_ranges_from_the_fermi_level": {"−1.5 to 0 eV": 0.99, "−0.3 to 0 eV": 0.7, "0 to 0.3 eV": 0.69, "0 to 1.5 eV": 0.81}, "shares_at_the_fermi_level_percent": {"Hf 5d": 49, "Ni 3d": 30, "the rest": 21}, "states_at_the_fermi_level_per_eV_per_atom_of_its_element": {"Hf 5d": 0.82, "Ni 3d": 0.3}}, "structure": {"cell": {"a": 8.202, "b": 6.35, "c": 8.823}, "sites": [["Hf", "4c", 0, 0.1457, 0.25], ["Hf", "8e", 0.2983, 0, 0], ["Ni", "4c", 0, 0.5453, 0.25], ["Ni", "8f", 0, 0.1766, 0.5558], ["Ni", "8g", 0.2158, 0.7942, 0.25]], "relaxed_in": "r²SCAN", "starting_structure": "a calculated one from the Alexandria database"}, "ground_state": {"method": "r²SCAN", "program": "our DFT code", "energy_above_hull_meV_per_atom": 40, "magnetic_order": "none"}, "notes_on_the_results": {"notes": ["Within 1.5 eV of the Fermi level the density of states, per eV and atom and averaged over about 0.1 eV, is highest (2.18) at the lower end of that range. Within 1.5 eV of the Fermi level it is lowest (0.54) at −0.50 eV."]}, "run_times": {"this_property": ["Our DFT code, r²SCAN single point with density of states (16 atoms, 196 k-points, 1,352-point k-mesh for the density of states): 56 s on 16 vCPUs (AMD EPYC)."]}}